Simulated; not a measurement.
{"formula": "Sr2Ti6O11N2", "space_group": "Cm", "property": "infrared spectrum", "method": {"name": "r²SCAN, from the harmonic vibrations at Γ and the Born charges", "program": "dft", "known_error": "In our tests of r²SCAN on 200 measured infrared and Raman lines of 41 crystals, half of the frequencies were within 1.6% and nine in ten within 7%, soft ones worst, but no intensity was compared with a measurement."}, "notes": ["By symmetry, the optical modes are 40A′ + 20A″, seen in both Raman and infrared spectra.", "Only a few kinds of bond are examined in naming a mode's motion, so it may also stretch others.", "The lines are at their harmonic, transverse frequencies. Stability away from Γ wasn't calculated. Intensities are areas, averaged over directions and for a mole of the formula as it's written. A relative one has the largest as 100. Brackets give the direction of the field that is absorbed. Only the main shares of the kinetic energy are given.", "The remaining notes are on the crystal's structure and ground state.", "The gap in r²SCAN is typically 20 to 30% too narrow, by our tests."], "caution": "Some of these results are doubtful; see the notes after them.", "values": {"infrared_active_lines": 60, "strongest_line_cm-1": 600, "its_intensity_km_per_mol": 5473, "total_intensity_km_per_mol": 38741, "highest_polar_longitudinal_frequency_cm-1": 1039, "lines": [{"frequency_cm-1": 80, "symmetry": "A′ (⊥ b)", "relative_intensity": 11, "raman_active": true, "kinetic_energy": "Sr 68%"}, {"frequency_cm-1": 83, "symmetry": "A′ (⊥ b)", "relative_intensity": 0, "raman_active": true, "kinetic_energy": "Sr 91%"}, {"frequency_cm-1": 88, "symmetry": "A″ (∥ b)", "relative_intensity": 0, "raman_active": true, "kinetic_energy": "Sr 94%"}, {"frequency_cm-1": 91, "symmetry": "A′ (⊥ b)", "relative_intensity": 0, "raman_active": true, "kinetic_energy": "Sr 90%"}, {"frequency_cm-1": 103, "symmetry": "A″ (∥ b)", "relative_intensity": 4, "raman_active": true, "kinetic_energy": "Sr 71%"}, {"frequency_cm-1": 118, "symmetry": "A′ (⊥ b)", "relative_intensity": 16, "raman_active": true, "kinetic_energy": "Sr 64%, O 22%"}, {"frequency_cm-1": 137, "symmetry": "A′ (⊥ b)", "relative_intensity": 3, "raman_active": true, "kinetic_energy": "O 53%, Ti 31%"}, {"frequency_cm-1": 142, "symmetry": "A′ (⊥ b)", "relative_intensity": 0, "raman_active": true, "kinetic_energy": "Ti 56%, O 26%"}, {"frequency_cm-1": 153, "symmetry": "A″ (∥ b)", "relative_intensity": 0, "raman_active": true, "kinetic_energy": "Ti 66%, N 23%"}, {"frequency_cm-1": 157, "symmetry": "A″ (∥ b)", "relative_intensity": 0, "raman_active": true, "kinetic_energy": "Ti 79%"}, {"frequency_cm-1": 161, "symmetry": "A′ (⊥ b)", "relative_intensity": 0, "raman_active": true, "kinetic_energy": "Ti 67%, O 30%"}, {"frequency_cm-1": 183, "symmetry": "A″ (∥ b)", "relative_intensity": 0, "raman_active": true, "kinetic_energy": "Ti 62%, O 37%"}, {"frequency_cm-1": 199, "symmetry": "A″ (∥ b)", "relative_intensity": 0, "raman_active": true, "kinetic_energy": "Ti 74%, O 16%"}, {"frequency_cm-1": 208, "symmetry": "A′ (⊥ b)", "relative_intensity": 2, "raman_active": true, "kinetic_energy": "Ti 55%, O 32%"}, {"frequency_cm-1": 209, "symmetry": "A″ (∥ b)", "relative_intensity": 4, "raman_active": true, "kinetic_energy": "O 55%, Ti 36%"}, {"frequency_cm-1": 221, "symmetry": "A′ (⊥ b)", "relative_intensity": 15, "raman_active": true, "kinetic_energy": "O 47%, Ti 31%, N 19%"}, {"frequency_cm-1": 231, "symmetry": "A′ (⊥ b)", "relative_intensity": 27, "raman_active": true, "kinetic_energy": "Ti 53%, O 41%"}, {"frequency_cm-1": 233, "symmetry": "A″ (∥ b)", "relative_intensity": 1, "raman_active": true, "kinetic_energy": "O 74%, Ti 25%"}, {"frequency_cm-1": 240, "symmetry": "A′ (⊥ b)", "relative_intensity": 21, "raman_active": true, "kinetic_energy": "Ti 50%, O 46%"}, {"frequency_cm-1": 251, "symmetry": "A″ (∥ b)", "relative_intensity": 4, "raman_active": true, "kinetic_energy": "O 58%, Ti 40%"}, {"frequency_cm-1": 259, "symmetry": "A′ (⊥ b)", "relative_intensity": 10, "raman_active": true, "kinetic_energy": "O 60%, Ti 37%"}, {"frequency_cm-1": 264, "symmetry": "A′ (⊥ b)", "relative_intensity": 6, "raman_active": true, "kinetic_energy": "O 74%, Ti 16%"}, {"frequency_cm-1": 268, "symmetry": "A″ (∥ b)", "relative_intensity": 33, "raman_active": true, "kinetic_energy": "O 67%, Ti 28%"}, {"frequency_cm-1": 274, "symmetry": "A′ (⊥ b)", "relative_intensity": 1, "raman_active": true, "kinetic_energy": "Ti 56%, O 41%"}, {"frequency_cm-1": 278, "symmetry": "A″ (∥ b)", "relative_intensity": 1, "raman_active": true, "kinetic_energy": "O 69%, Ti 28%"}, {"frequency_cm-1": 286, "symmetry": "A′ (⊥ b)", "relative_intensity": 0, "raman_active": true, "kinetic_energy": "O 50%, Ti 36%"}, {"frequency_cm-1": 290, "symmetry": "A″ (∥ b)", "relative_intensity": 0, "raman_active": true, "kinetic_energy": "O 89%"}, {"frequency_cm-1": 290, "symmetry": "A′ (⊥ b)", "relative_intensity": 7, "raman_active": true, "kinetic_energy": "O 60%, Ti 37%"}, {"frequency_cm-1": 293, "symmetry": "A″ (∥ b)", "relative_intensity": 0, "raman_active": true, "kinetic_energy": "O 84%"}, {"frequency_cm-1": 304, "symmetry": "A′ (⊥ b)", "relative_intensity": 9, "raman_active": true, "kinetic_energy": "O 60%, Ti 22%, N 18%"}, {"frequency_cm-1": 315, "symmetry": "A″ (∥ b)", "relative_intensity": 34, "raman_active": true, "kinetic_energy": "N 45%, Ti 38%, O 16%"}, {"frequency_cm-1": 331, "symmetry": "A′ (⊥ b)", "relative_intensity": 15, "raman_active": true, "kinetic_energy": "O 49%, Ti 40%"}, {"frequency_cm-1": 340, "symmetry": "A′ (⊥ b)", "relative_intensity": 11, "raman_active": true, "kinetic_energy": "O 45%, Ti 32%, N 23%"}, {"frequency_cm-1": 350, "symmetry": "A′ (⊥ b)", "relative_intensity": 9, "raman_active": true, "kinetic_energy": "O 56%, Ti 35%"}, {"frequency_cm-1": 360, "symmetry": "A′ (⊥ b)", "relative_intensity": 0, "raman_active": true, "kinetic_energy": "O 82%, Ti 18%"}, {"frequency_cm-1": 376, "symmetry": "A′ (⊥ b)", "relative_intensity": 7, "raman_active": true, "kinetic_energy": "O 69%, Ti 28%"}, {"frequency_cm-1": 396, "symmetry": "A′ (⊥ b)", "relative_intensity": 0, "raman_active": true, "kinetic_energy": "O 92%"}, {"frequency_cm-1": 413, "symmetry": "A′ (⊥ b)", "relative_intensity": 4, "raman_active": true, "kinetic_energy": "O 59%, N 29%"}, {"frequency_cm-1": 429, "symmetry": "A″ (∥ b)", "relative_intensity": 100, "raman_active": true, "kinetic_energy": "O 89%", "motion": "stretches Ti–O"}, {"frequency_cm-1": 432, "symmetry": "A′ (⊥ b)", "relative_intensity": 1, "raman_active": true, "kinetic_energy": "Ti 50%, O 50%"}, {"frequency_cm-1": 436, "symmetry": "A′ (⊥ b)", "relative_intensity": 0, "raman_active": true, "kinetic_energy": "O 76%, Ti 19%"}, {"frequency_cm-1": 459, "symmetry": "A′ (⊥ b)", "relative_intensity": 1, "raman_active": true, "kinetic_energy": "O 76%, Ti 16%"}, {"frequency_cm-1": 474, "symmetry": "A′ (⊥ b)", "relative_intensity": 16, "raman_active": true, "kinetic_energy": "O 70%, Ti 24%"}, {"frequency_cm-1": 477, "symmetry": "A′ (⊥ b)", "relative_intensity": 0, "raman_active": true, "kinetic_energy": "O 72%, Ti 25%"}, {"frequency_cm-1": 482, "symmetry": "A″ (∥ b)", "relative_intensity": 0, "raman_active": true, "kinetic_energy": "O 87%", "motion": "stretches Ti–O"}, {"frequency_cm-1": 503, "symmetry": "A′ (⊥ b)", "relative_intensity": 14, "raman_active": true, "kinetic_energy": "O 71%, Ti 28%"}, {"frequency_cm-1": 522, "symmetry": "A′ (⊥ b)", "relative_intensity": 21, "raman_active": true, "kinetic_energy": "O 65%, Ti 33%", "motion": "stretches Ti–O"}, {"frequency_cm-1": 535, "symmetry": "A″ (∥ b)", "relative_intensity": 57, "raman_active": true, "kinetic_energy": "O 70%, N 23%", "motion": "stretches Ti–O"}, {"frequency_cm-1": 553, "symmetry": "A′ (⊥ b)", "relative_intensity": 0, "raman_active": true, "kinetic_energy": "O 67%, Ti 31%"}, {"frequency_cm-1": 576, "symmetry": "A″ (∥ b)", "relative_intensity": 12, "raman_active": true, "kinetic_energy": "O 60%, N 37%", "motion": "stretches Ti–O and Ti–N"}, {"frequency_cm-1": 600, "symmetry": "A′ (⊥ b)", "relative_intensity": 100, "raman_active": true, "kinetic_energy": "O 45%, N 43%", "motion": "stretches Ti–O and Ti–N"}, {"frequency_cm-1": 620, "symmetry": "A″ (∥ b)", "relative_intensity": 0, "raman_active": true, "kinetic_energy": "O 93%", "motion": "stretches Ti–O"}, {"frequency_cm-1": 650, "symmetry": "A″ (∥ b)", "relative_intensity": 1, "raman_active": true, "kinetic_energy": "O 75%, N 23%", "motion": "stretches Ti–O"}, {"frequency_cm-1": 650, "symmetry": "A′ (⊥ b)", "relative_intensity": 2, "raman_active": true, "kinetic_energy": "O 65%, Ti 32%", "motion": "stretches Ti–O"}, {"frequency_cm-1": 687, "symmetry": "A′ (⊥ b)", "relative_intensity": 19, "raman_active": true, "kinetic_energy": "O 83%", "motion": "stretches Ti–O"}, {"frequency_cm-1": 697, "symmetry": "A′ (⊥ b)", "relative_intensity": 66, "raman_active": true, "kinetic_energy": "O 65%, Ti 19%, N 16%", "motion": "stretches Ti–O"}, {"frequency_cm-1": 758, "symmetry": "A′ (⊥ b)", "relative_intensity": 9, "raman_active": true, "kinetic_energy": "O 87%", "motion": "stretches Ti–O"}, {"frequency_cm-1": 811, "symmetry": "A′ (⊥ b)", "relative_intensity": 5, "raman_active": true, "kinetic_energy": "O 62%, Ti 20%, N 18%", "motion": "stretches Ti–O"}, {"frequency_cm-1": 833, "symmetry": "A′ (⊥ b)", "relative_intensity": 2, "raman_active": true, "kinetic_energy": "O 63%, N 21%, Ti 16%", "motion": "stretches Ti–O"}, {"frequency_cm-1": 1001, "symmetry": "A′ (⊥ b)", "relative_intensity": 20, "raman_active": true, "kinetic_energy": "N 69%, O 21%", "motion": "stretches Ti–N"}]}, "structure": {"cell": {"a": 15.09, "b": 3.804, "c": 9.232, "beta": 97.84}, "sites": [["Sr", "2a", 0, 0, 0], ["Sr", "2a", 0.0973, 0, 0.5472], ["Ti", "2a", 0.306, 0, 0.9872], ["Ti", "2a", 0.3886, 0, 0.3228], ["Ti", "2a", 0.4341, 0, 0.6767], ["Ti", "2a", 0.6653, 0, 0.8557], ["Ti", "2a", 0.7186, 0, 0.2009], ["Ti", "2a", 0.7861, 0, 0.5291], ["O", "2a", 0.254, 0, 0.1914], ["O", "2a", 0.3078, 0, 0.5144], ["O", "2a", 0.3906, 0, 0.8605], ["O", "2a", 0.4324, 0, 0.154], ["O", "2a", 0.4827, 0, 0.468], ["O", "2a", 0.6211, 0, 0.0627], ["O", "2a", 0.6782, 0, 0.3776], ["O", "2a", 0.7126, 0, 0.6633], ["O", "2a", 0.7978, 0, 0.0189], ["O", "2a", 0.8502, 0, 0.3335], ["O", "2a", 0.9074, 0, 0.645], ["N", "2a", 0.1949, 0, 0.8733], ["N", "2a", 0.5496, 0, 0.7603]], "relaxed_in": "r²SCAN", "starting_structure": "a calculated one from the Materials Project"}, "ground_state": {"method": "r²SCAN", "program": "dft", "energy_above_hull_meV_per_atom": 41, "magnetic_order": "none"}, "notes_on_the_results": {"notes": ["The second strongest line, at 429 cm⁻¹, is 100% as strong as the strongest, so a small error could make them change places.", "The Born charges, as means over directions and each element's atoms, are 2.73 for Sr, 5.31 for Ti, −2.72 for O and −3.70 for N. A line's dipole needn't follow from the mean Born charges, since their principal values run from 2.93 to 7.13 for Ti, from −6.09 to −1.17 for O and from −7.58 to −1.38 for N."]}, "run_times": {"this_property": ["r²SCAN DFPT Γ-point phonons, permittivity and Born charges with their ground state (21 atoms, 60 k-points, further k-points of its own for the field's response): 2.5 min on 16 vCPUs (Intel Xeon)."]}}